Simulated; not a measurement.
{"step": "HCHO* → CH2* + O*", "covered_by": "cod*, 2 in the cell, or 1.3 a nm²", "abbreviations": {"cod": "1,5-cyclooctadiene, C8H12"}, "face": "Ru(0001)", "about": "Part of a network of reactions for the thermal atomic layer deposition of Ru on itself. The slab was cut from the crystal at rev-vdW-DF2's lattice (a = 2.711, c = 4.276 Å), and is 6.4 Å thick, with its lowest 50% of atoms held. In rev-vdW-DF2's tests of this slab with Cl, CO and an adatom, a finer k-mesh than the energies' moved an energy of adsorption by up to 0.01 eV (0.5%), a wider cell (where the site was the same) by 0.01 eV (0.6%), and more held layers by 0.07 eV (3.3%), where the percentages are of those energies' mean size.", "method": "Plane-wave PAW DFT in our DFT code. rev-vdW-DF2 made the structures and vibrations, from starts that learned potentials proposed, and r²SCAN+rVV10, optB88-vdW and RPBE are single points on those structures. optB88-vdW is close kin to rev-vdW-DF2, so their agreement shows little. RPBE has no dispersion, so it binds large fragments too weakly, to the slab and to each other. A star marks what is adsorbed. Energies are electronic, with no zero-point energy unless they say so. PET-MAD ran with D3 dispersion. The slab is Ru100, with its lowest 50 atoms held, in a cell of 1.59 nm² by 25 Å, with a dipole correction. Its k-mesh is 2×2 shifted for structures and 3×3 shifted for energies, which are extrapolated from a Gaussian smearing of 0.2 eV. Each energy had a search for lower electronic states. rev-vdW-DF2's also tested for a magnet, and the other methods have spin only where it found one. In a bond or a structure the slab's atoms are marked (s) and the layer's (l), and z is from the slab's highest atom under the layer alone. Atoms count as bonded within 1.22 times the sum of their covalent radii plus 0.1 Å, and hollows of different stacking aren't told apart. Wavenumbers are with the slab held still, so by the reduced mass the stretch of a bond to one of its atoms is too low, by up to about half where that atom is much the lighter. The layer is held still too, so the stretch of a heavy atom's bond to one of its light atoms can be several times too low. The layer's copies are spectators, and whatever the equation names is added to them. Every structure has that same count, which stay whole on the slab but are arranged anew, and its energy is taken against the layer alone, as its own search arranged it, which needn't be the lowest way. What is added can squeeze the spectators into the rest of a small cell, which can cost more than on a wide face at this coverage. Only a metal atom that is added, bare or in a complex, may bond to spectators, and not if one of its ligands is their like. Any other bond to one counts as another species, and so as another step. Whether such a layer would form, or last at a process's temperature, isn't tested here. Each reactant and product is at its lowest found, in a cell of its own with the whole layer.", "the_layer_alone_in_rev-vdW-DF2": {"copies_by_their_bonds": {"C to 2 Ru (×4); H to 1 Ru (×4)": 1, "C to 1 Ru (×4); H to 1 Ru (×2)": 1}}, "search": "The learned potential PET-MAD began 18 scans and 40 guesses with the bonds half made, tried tops in 112 further arrangements of the spectators, and refined the lowest. DFT tried 3 of its lowest paths, and a lower one may exist. Moves between sites, of the spectators too, are taken to be faster than the step.", "known_errors": ["Against 15 barriers of small molecules on Ru, Rh, Ir and NiAl, derived from measurements (three are those of functionals that match molecular beams, one of them RPBE), the mean absolute error was 0.41 eV (46% of the mean size) in rev-vdW-DF2, 0.50 (55%) in r²SCAN+rVV10, 0.35 (39%) in optB88-vdW and 0.16 (18%) in RPBE. On average rev-vdW-DF2 put the 7 from the gas 0.56 eV (77%) too low, the 5 splittings on the surface 0.29 eV (31%) too low and the 3 recombinations 0.28 eV (22%) too high. In rev-vdW-DF2, 29 differences between them of over 0.2 eV (0.87 on average) were 58% off, and 86% had the right sign. So rev-vdW-DF2 missed our pass mark (0.2 eV and 25%, with differences under 50% off and 85% right in sign). RPBE met it. Trends between faces are barely tested. No measured case had a halogen, a precursor or a large ligand, or was on Mo or a silicide.", "That check is of clean faces. Among spectators only two values were checked, water's binding among O on Ru and CO's barrier to burning among O on Rh (with 0.44 of a layer, against the measured 0.5), and the mean absolute error was 0.18 eV (20% of the mean size) in rev-vdW-DF2, 0.33 (37%) in r²SCAN+rVV10, 0.18 (21%) in optB88-vdW and 0.27 (30%) in RPBE. These are too few for a pass.", "A lower arrangement may exist. A fragment that is no step's reactant has seldom had such a start.", "Of 161 random states and tops on covered faces, a search twice as long from another seed found one lower by over 0.1 eV for 29 (18%), by 1.12 eV at most, and only a higher one for 25. It found one for 1 of the 2 that had none.", "In 14 random cases with no spin in the narrower cells, VASP's r²SCAN+rVV10 gave the saddles' heights over their two ends within 0.008 eV of this program's on average (1.0% of their mean size), and 0.04 eV at worst."], "outcome": "The top is a saddle that was converged on DFT's forces, with a negative curvature along its mode. DFT relaxations from its two sides gave the structures before and after it. Those could stop at 0.05 eV/Å, so either may be a shelf and no true minimum.", "top_above_the_reactants_eV": {"covered": {"rev-vdW-DF2": 0.87, "r²SCAN+rVV10": 0.95, "optB88-vdW": 0.93, "RPBE": 0.87, "range": "0.08 eV, 9% of their mean size (0.08 eV without RPBE)"}, "clean": {"rev-vdW-DF2": 0.83, "r²SCAN+rVV10": 0.89, "optB88-vdW": 0.82, "RPBE": 0.85}}, "top_above_the_free_molecule_eV": {"covered": {"rev-vdW-DF2": -0.57, "r²SCAN+rVV10": -0.7, "optB88-vdW": -0.5, "RPBE": 0.29, "range": "0.99 eV, 192% of their mean size (0.20 eV without RPBE)", "signs": "differ, but only by RPBE's"}, "clean": {"rev-vdW-DF2": -0.56, "r²SCAN+rVV10": -0.72, "optB88-vdW": -0.54, "RPBE": 0.26}}, "top_above_the_products_eV": {"covered": {"rev-vdW-DF2": 1.89, "r²SCAN+rVV10": 2.12, "optB88-vdW": 1.94, "RPBE": 1.76, "range": "0.36 eV, 19% of their mean size (0.23 eV without RPBE)"}, "clean": {"rev-vdW-DF2": 2.01, "r²SCAN+rVV10": 2.24, "optB88-vdW": 1.9, "RPBE": 1.87}}, "reaction_energy_eV": {"covered": {"rev-vdW-DF2": -1.02, "r²SCAN+rVV10": -1.17, "optB88-vdW": -1.0, "RPBE": -0.89, "range": "0.28 eV, 27% of their mean size (0.17 eV without RPBE)", "signs": "agree"}, "clean": {"rev-vdW-DF2": -1.17, "r²SCAN+rVV10": -1.35, "optB88-vdW": -1.08, "RPBE": -1.02}}, "rise_of_the_top_from_the_clean_face_eV": {"rev-vdW-DF2": -0.01, "r²SCAN+rVV10": 0.02, "optB88-vdW": 0.04, "RPBE": 0.04, "range": "0.05 eV, of values near zero (0.05 eV without RPBE)", "signs": "too near zero to tell"}, "rates": {"about": "By transition-state theory, at kT/h over the highest in free energy of the top and the two sides, with no tunnelling, diffusion or count of equivalent paths. Where two fragments meet, a constant is per site, and is to be multiplied by both coverages. The adsorbate's atoms vibrate harmonically on a rigid slab, with imaginary modes and those under 50 cm⁻¹ raised to that, which understates the entropy of what is loosely bound. They leave out the layer's own vibrations and the entropy of its arrangements.", "°C": [200, 300, 400], "forward": {"rev-vdW-DF2_zero_point_change_to_the_top_eV": -0.08, "rev-vdW-DF2_prefactor_over_the_top_at_300_°C_per_s": "1.4e+13", "log10_rate_constant_per_s": {"rev-vdW-DF2": [4.7, 6.2, 7.3], "r²SCAN+rVV10": [3.8, 5.5, 6.7], "optB88-vdW": [4.0, 5.6, 6.8], "RPBE": [4.7, 6.2, 7.3], "range": [0.9, 0.7, 0.6], "range_without_RPBE": [0.9, 0.7, 0.6]}}, "backward": {"rev-vdW-DF2_zero_point_change_to_the_top_eV": 0.04, "rev-vdW-DF2_prefactor_over_the_top_at_300_°C_per_s": "2.3e+13", "log10_rate_constant_per_s": {"rev-vdW-DF2": [-7.2, -3.6, -1.0], "r²SCAN+rVV10": [-9.6, -5.6, -2.7], "optB88-vdW": [-7.7, -4.0, -1.4], "RPBE": [-5.8, -2.4, -0.1], "range": [3.8, 3.2, 2.6], "range_without_RPBE": [2.4, 2.0, 1.7]}}, "from_the_gas": {"about": "Of an ideal gas that is trapped at every collision, and then either leaves or takes this step, on 15 sites a nm². It assumes a free way to where the path begins, which may be a ready hole in the layer, so the real chance may be orders of magnitude lower.", "collisions_per_site_and_s_at_10_Pa": [15000.0, 13000.0, 12000.0], "log10_chance_per_collision_if_the_way_in_is_free": {"rev-vdW-DF2": [0.0, 0.0, -0.1], "r²SCAN+rVV10": [0.0, 0.0, 0.0], "optB88-vdW": [0.0, -0.1, -0.3], "RPBE": [-7.2, -6.5, -6.0], "range": [7.2, 6.5, 6.0], "range_without_RPBE": [0.0, 0.1, 0.3]}}}, "in_rev-vdW-DF2": {"apart": {"HCHO*": "C to 1 Ru; O to 2 Ru", "CH2*": "C to 3 Ru; H to 1 Ru", "O*": "O to 3 Ru"}, "along_the_path": {"before": {"eV_against_the_top_on_the_structures_mesh": -0.78, "parting_C1–O4_Å": 1.42, "bonded": "C to 1 Ru; O to 2 Ru"}, "top": {"eV_against_the_top_on_the_structures_mesh": 0.0, "parting_C1–O4_Å": 2.03, "bonded": "C to 1 Ru; O to 2 Ru"}, "after": {"eV_against_the_top_on_the_structures_mesh": -1.52, "parting_C1–O4_Å": 4.64, "bonded": "C to 3 Ru; H to 1 Ru; O to 3 Ru"}}, "at_the_top": {"bonds_to_the_slab_Å": {"C1–Ru(s)": [1.98], "O4–Ru(s)": [2.05, 2.05]}, "own_bonds_Å": {"C1–H2": 1.1, "C1–H3": 1.1}, "bader_charge_e": -0.91, "bader_charges_e": {"C1": -0.15, "H2": 0.03, "H3": 0.04, "O4": -0.84}, "work_function_eV": {"the_layer_alone": 3.68, "with_it": 3.64}, "wavenumbers_cm-1": "437i 120 168 268 476 545 617 630 926 1313 2954 3043", "to_the_nearest_spectators_Å": ["O4–H(l) 2.76", "O4–H(l) 3.18"], "structure_Å": "C1 0.00 0.00 1.46; H2 0.93 -0.07 2.05; H3 -0.90 -0.05 2.09; O4 -0.06 -1.99 1.07; Ru(s) -0.05 0.73 -0.38; Ru(s) -1.38 -1.66 -0.47; Ru(s) 1.23 -1.65 -0.49; H(l) 0.69 -4.40 2.19; H(l) 2.59 -3.74 1.34"}}, "notes": ["Some of the clean face's values are from a cell of another width."], "doubts": ["The barrier to getting through the layer from the gas has no estimate here, and may be what limits this step."], "run_times": ["a search for a fragment's layers with the learned potential PET-MAD (260 atoms): 7,534 s on 16 vCPUs (AMD EPYC).", "anneals by molecular dynamics, and relaxations with a learned potential, and not DFT (140 atoms): 61 s on one shared H100.", "relaxations with a learned potential, and not DFT (140 atoms): 1 s on one shared H100.", "rev-vdW-DF2 relaxation of a slab in our DFT code, 5 runs (140 atoms): 215 to 499 s each on 16 vCPUs (AMD EPYC).", "rev-vdW-DF2 single point on a slab in our DFT code, with a search for lower electronic states, 3 runs (140 to 144 atoms): 154 to 1,527 s each on 16 vCPUs (AMD EPYC, Intel Xeon).", "a search for a fragment's poses with the learned potential PET-MAD (104 atoms): 192 s on 16 vCPUs (AMD EPYC).", "a search for a step's saddles with the learned potential PET-MAD, 2 runs (104 to 144 atoms): 784 to 1,457 s each on 16 vCPUs (AMD EPYC, Intel Xeon).", "a search for a fragment's poses among spectators with the learned potential PET-MAD (144 atoms): 506 s on 16 vCPUs (Intel Xeon).", "rev-vdW-DF2 search for a saddle and its ends in our DFT code, with the learned potential PET-MAD choosing the steps (144 atoms): 5,493 s on 16 vCPUs (Intel Xeon).", "r²SCAN+rVV10 single point on a slab in our DFT code, with a search for lower electronic states, 2 runs (140 to 144 atoms): 403 to 619 s each on 16 vCPUs (AMD EPYC).", "optB88-vdW single point on a slab in our DFT code, with a search for lower electronic states, 2 runs (140 to 144 atoms): 165 to 279 s each on 16 vCPUs (AMD EPYC, Intel Xeon).", "RPBE single point on a slab in our DFT code, with a search for lower electronic states, 2 runs (140 to 144 atoms): 101 to 106 s each on 16 vCPUs (AMD EPYC).", "rev-vdW-DF2 force constants of an adsorbate by finite differences in our DFT code (144 atoms): 1,095 s on 16 vCPUs (Intel Xeon)."]}